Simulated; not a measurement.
{"formula": "Tl3MgCl5", "space_group": "I4/mcm", "property": "electric field gradients and quadrupole couplings", "method": {"name": "r²SCAN+rVV10", "program": "dft", "known_error": "In our tests on 74 crystals, 83 quadrupole couplings of various elements lay typically 10% from the measured ones, and within 25% four times in five, though small ones can be far off."}, "notes": ["The gradients are for atoms at rest. Vzz is the tensor's principal value of largest size. A coupling is the size of eQVzz/h, for the isotope's tabulated quadrupole moment Q (Stone, IAEA, INDC(NDS)-0833, 2021). A site's number counts its element's sites in the structure's order.", "Spin–orbit coupling is left out, which can move the gradients at and beside Tl. In our tests it moved some heavy elements' by next to nothing, and Bi's in Bi₂Se₃ by over half.", "We haven't compared a gradient at Tl1 and Tl2 with measurement, so the known error doesn't cover it.", "The remaining notes are on the crystal's structure and ground state.", "Without spin–orbit coupling, the gap in r²SCAN+rVV10 of a halide of Tl or Pb is typically about 10% too narrow.", "With spin–orbit coupling a gap in r²SCAN+rVV10 is usually too narrow, so it needn't be nearer the real one than the gap without."], "structure": {"cell": {"a": 8.2, "c": 14.841}, "sites": [["Tl", "4a", 0, 0, 0.25], ["Tl", "8h", 0.1553, 0.6553, 0], ["Mg", "4b", 0, 0.5, 0.25], ["Cl", "4c", 0, 0, 0], ["Cl", "16l", 0.1585, 0.6585, 0.3461]], "relaxed_in": "r²SCAN+rVV10", "starting_structure": "a calculated one from the Alexandria database"}, "values": {"sites": {"Tl1": {"Vzz_1e21_V_per_m2": 2.09, "asymmetry": 0.0}, "Tl2": {"Vzz_1e21_V_per_m2": -10.2, "asymmetry": 0.29}, "Mg": {"Vzz_1e21_V_per_m2": -0.46, "asymmetry": 0.0, "isotope": "25Mg", "quadrupole_coupling_size_MHz": 2.23, "highest_NQR_line_MHz": 0.668}, "Cl1": {"Vzz_1e21_V_per_m2": -2.86, "asymmetry": 0.0, "Vzz_axis": "along c", "isotope": "35Cl", "quadrupole_coupling_size_MHz": 5.66, "highest_NQR_line_MHz": 2.83}, "Cl2": {"Vzz_1e21_V_per_m2": 5.07, "asymmetry": 0.24, "Vzz_axis": "towards a neighbouring Mg", "isotope": "35Cl", "quadrupole_coupling_size_MHz": 10.0, "highest_NQR_line_MHz": 5.06}}}, "ground_state": {"method": "r²SCAN+rVV10", "program": "dft", "energy_above_hull_meV_per_atom": 32, "magnetic_order": "none"}, "notes_on_the_results": {"notes": ["By Löwdin's projections, Cl1's p orbital along the axis of Vzz holds 1.89 electrons, and the two across it 1.80 each on average; Cl2's p orbital along the axis of Vzz holds 1.83 electrons, and the two across it 1.88 each on average. These counts move charge from anions to cations, so they compare only between sites with like neighbours, and to about 0.03 electron. In our tests an imbalance of under 0.2 electron followed the gradient poorly."]}, "run_times": {"this_property": ["r²SCAN+rVV10 single point with electric field gradients (18 atoms, 75 k-points): 15 s on 4 vCPUs (AMD EPYC).", "r²SCAN+rVV10 single point (18 atoms, 75 k-points): 35 s on 4 vCPUs (Intel Xeon).", "Together these used 3.3 vCPU-minutes."]}}